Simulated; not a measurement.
{"formula": "NiPS3", "space_group": "R-3", "property": "altermagnetism and spin splitting", "method": {"name": "r²SCAN+rVV10", "program": "dft", "known_error": "Its classing of a given order agreed with a second analysis for all 137 antiferromagnets in our tests, so it is as sure as the calculated order and structure."}, "notes": ["The remaining notes are on the crystal's structure and ground state.", "Without a U, the gap in r²SCAN+rVV10 of a compound with moments on an open d shell can be several times too narrow.", "r²SCAN+rVV10 can choose the wrong magnetic order, or give one to a crystal that really has none."], "structure": {"cell": {"a": 5.807, "c": 19.025}, "sites": [["Ni", "6c", 0, 0, 0.1666], ["P", "6c", 0, 0, 0.4431], ["S", "18f", 0.0001, 0.3424, 0.4198]], "relaxed_in": "r²SCAN+rVV10", "starting_structure": "a calculated one from the Open Quantum Materials Database"}, "values": {"is_altermagnet": false, "largest_spin_moment_within_a_sphere_μB": 1.39}, "measured": ["Measured on NiPS3 (monoclinic layered honeycomb, C2/m): ordered moment 1.05 μB (for Ni, quoted from earlier experiment)."], "ground_state": {"method": "r²SCAN+rVV10", "program": "dft", "energy_above_hull_meV_per_atom": 0, "magnetic_order": "antiferromagnetic"}, "notes_on_the_results": {"notes": ["In the calculated order, spins are opposed in 1/3 of the Ni–Ni pairs at 3.35 Å. The real crystal's pattern can be another.", "It isn't an altermagnet, since a translation takes one spin's atoms to the other's, which makes the two spins' bands the same at every k-point. None of the orders that were searched is one."]}}